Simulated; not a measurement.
{"subject": "Diffusion of Ta along the coincidence interface of Cu(111) with N-terminated wurtzite AlN(000-1)", "series": ["Solutes and the host's own atoms diffusing along the coincidence interface of Cu(111) with N-terminated wurtzite AlN(000-1), in which the moving element changes", "Diffusion of Ta along interfaces of Cu (fcc), in which the liner or cap changes"], "method": "Plane-wave PAW r²SCAN, at a cutoff of 510 eV, with no spin–orbit coupling, zero-point energy, tunnelling or entropy. The periodic cell has 160 sites and one defect, 9.1 Å from its images. Its size is fixed, as are the atoms at its second interface, 14.5 Å away through the Cu and 10.2 Å on the other side. The perfect crystal's cell has 108 sites, and meshes that are about as dense. A learned potential proposed the defect's forms and the hops between them, some of several atoms at once, from 4.5 Å into the Cu, where heights are negative, to 1.0 Å beyond the interface. The guest wasn't tried on the sites of the AlN or inside that, where it may lie lower. An optimiser of ours then relaxed on r²SCAN's forces the forms that might be lowest, and the forms and saddles of the lowest routes, aiming at 0.03 eV/Å, on 6 k-points and with a Gaussian smearing of 0.25 eV. It passed by those of the host's hops that the potential, corrected by the case's DFT results, put about 0.3 eV or more under their route's top. For some lesser hop it found only a path that stays under the route's top, and no saddle. Hops in which atoms pass from site to site in a ring round the cell were left out. Each relaxed hop was traced from end to end, in steps that move no atom by more than about 1 Å, so a short one may have no points but its ends and its top. No frequencies were calculated. Each energy is a single point on 34 k-points, with a search for lower electronic states, extrapolated from a smearing of 0.15 eV. There the program solves a few k-points and interpolates to the rest, and the search's trials take a coarser mesh. The other methods are such single points on r²SCAN's deciding structures, on 34 k-points, scaled to their own volume of Cu: PBEsol (480 eV, lengths × 0.9964) and RPBE (480 eV, lengths × 1.0269). Lengths, charges and moments are r²SCAN's. A route is a chain of hops that carries Ta on without end, at least partly along the named direction, and its migration barrier is its highest point over that defect's lowest form. A guest and its vacancy or extra atom travel together, within about half the cell's width, so routes on which they part are left out. Each activation energy counts from the lowest state in its own cell, so where the interface binds the mover it can have a higher one than the crystal and still carry more. An activation energy adds the cost of forming that defect from the lowest state of Ta in the same cell, with the host's atoms taken from or given to the perfect crystal.", "known_errors": "In random cases without a gap, a second search, twice as hard and on another potential, changed the easiest direction's value by 0.03 eV on average (2% of the mean value), and by over 0.1 eV in 4 of 32, and the other direction's by 0.02 eV on average (1% of the mean value), and by over 0.1 eV in 3 of 32. In tests, mostly of metals' grain boundaries, a new search in a cell of about twice the area changed the easiest direction's value by 0.15 eV on average (8% of the mean value), and by over 0.1 eV in 7 of 12, and the other direction's by 0.13 eV on average (6% of the mean value), and by over 0.1 eV in 3 of 11. One ordered boundary or interface at 0 K isn't a real one, which is more disordered and has many routes.", "lab_check": "This sort missed its lab check, of activation energies along wires' interfaces. Differences between liners or caps were off by 0.39 eV, or 128% of their measured size. Real liners and caps are often amorphous, and ours are crystals.", "clean_interface": {"method": "r²SCAN", "surface_cells_of_wire_and_partner": [13, 9], "angle_between_their_shortest_lattice_vectors_deg": 13.9, "wire_strain_percent": 0, "partner_principal_strains_percent": [-2.2, -2.2], "wire_thickness_A": 14.5, "partner_thickness_A": 10.3, "wire_atoms_in_a_full_layer": 13, "wire_atoms_added_at_the_interface": -3, "wires_outer_layers": [{"atoms": 10, "spacing_from_the_partners_first_layer_A": 1.85}], "pairs_across_the_interface": {"Cu-Al": {"shortest_A": 2.76, "within_3.04_A": {"pairs_per_nm2": 25.0, "mean_A": 2.9}}, "Cu-N": {"shortest_A": 1.92, "within_2.44_A": {"pairs_per_nm2": 16.7, "mean_A": 2.06}}}, "work_of_parting_one_layer_within_the_wire_J_m2": 3.4, "found_by": "learned potentials' searches over translations and the number of the wire's atoms, with the lowest forms relaxed in r²SCAN. The orientation and termination were chosen, and the interface was kept sharp."}, "doubts": ["Some of these results are doubtful; see the notes after them."], "in_the_perfect_crystal": [{"defect": "Ta on a site", "searched": {"PET-MAD": {"starts": 5, "forms": 1}, "r²SCAN": {"forms": 1}}, "forms": [{"form": "A", "Ta": {"neighbours_A": {"Cu": [2.59, 2.59, 2.59, 2.59, 2.59, 2.59, 2.59, 2.59, 2.59, 2.59, 2.59, 2.59]}, "next_atom_beyond_those_A": 3.57, "Voronoi_volume_A3": 12.3, "from_the_nearest_Cu_site_A": 0.0, "Bader_charge_e": 1.17, "moment_muB": 0.0}, "over_the_lowest_form_eV": {"r²SCAN": 0.0}}], "lowest_form_over_the_lowest_state_of_Ta_here_eV": {"r²SCAN": 0.0, "PBEsol": 0.0, "RPBE": 0.0}}, {"defect": "Ta in place of Cu, with one Cu vacancy", "searched": {"PET-MAD": {"starts": 20, "forms": 6, "paths": 8}, "r²SCAN": {"forms": 6, "paths": 2}}, "forms": [{"form": "A", "Ta": {"neighbours_A": {"Cu": [2.59, 2.59, 2.59, 2.59, 2.59, 2.59, 2.59, 2.59, 2.6, 2.6, 2.6, 2.6]}, "next_atom_beyond_those_A": 3.57, "Voronoi_volume_A3": 12.3, "from_the_nearest_Cu_site_A": 0.01, "Bader_charge_e": 1.17, "moment_muB": 0.0}, "emptiest_Cu_site_before_it_was_emptied": {"neighbours_A": {"Cu": [2.53, 2.53, 2.53, 2.53, 2.53, 2.53, 2.53, 2.53, 2.53, 2.53, 2.53, 2.53]}, "next_atom_beyond_those_A": 3.58, "Voronoi_volume_A3": 11.4}, "nearest_atom_to_that_site_now_A": 2.48, "Ta_to_that_A": 6.68, "over_the_lowest_form_eV": {"r²SCAN": 0.0}}, {"form": "B", "Ta": {"neighbours_A": {"Cu": [2.55, 2.55, 2.55, 2.55, 2.58, 2.58, 2.64, 2.64, 2.64, 2.64, 2.67]}, "next_atom_beyond_those_A": 3.39, "Voronoi_volume_A3": 13.5, "from_the_nearest_Cu_site_A": 0.16, "Bader_charge_e": 1.19, "moment_muB": 0.0}, "emptiest_Cu_site_before_it_was_emptied": {"neighbours_A": {"Cu": [2.53, 2.53, 2.53, 2.53, 2.53, 2.53, 2.53, 2.53, 2.53, 2.53, 2.53, 2.53]}, "next_atom_beyond_those_A": 3.58, "Voronoi_volume_A3": 11.4}, "nearest_atom_to_that_site_now_A": 2.36, "Ta_to_that_A": 2.36, "over_the_lowest_form_eV": {"r²SCAN": 0.01}}, {"form": "C", "Ta": {"neighbours_A": {"Cu": [2.58, 2.58, 2.58, 2.58, 2.59, 2.59, 2.6, 2.6, 2.6, 2.6, 2.61, 2.62]}, "next_atom_beyond_those_A": 3.55, "Voronoi_volume_A3": 12.3, "from_the_nearest_Cu_site_A": 0.03, "Bader_charge_e": 1.18, "moment_muB": 0.0}, "emptiest_Cu_site_before_it_was_emptied": {"neighbours_A": {"Cu": [2.53, 2.53, 2.53, 2.53, 2.53, 2.53, 2.53, 2.53, 2.53, 2.53, 2.53, 2.53]}, "next_atom_beyond_those_A": 3.58, "Voronoi_volume_A3": 11.4}, "nearest_atom_to_that_site_now_A": 2.41, "Ta_to_that_A": 5.03, "over_the_lowest_form_eV": {"r²SCAN": 0.02}}, {"form": "D", "Ta": {"neighbours_A": {"Cu": [2.58, 2.58, 2.58, 2.59, 2.59, 2.59, 2.59, 2.59, 2.59, 2.59, 2.59, 2.59]}, "next_atom_beyond_those_A": 3.57, "Voronoi_volume_A3": 12.2, "from_the_nearest_Cu_site_A": 0.0, "Bader_charge_e": 1.17, "moment_muB": 0.0}, "emptiest_Cu_site_before_it_was_emptied": {"neighbours_A": {"Cu": [2.53, 2.53, 2.53, 2.53, 2.53, 2.53, 2.53, 2.53, 2.53, 2.53, 2.53, 2.53]}, "next_atom_beyond_those_A": 3.58, "Voronoi_volume_A3": 11.4}, "nearest_atom_to_that_site_now_A": 2.48, "Ta_to_that_A": 3.58, "over_the_lowest_form_eV": {"r²SCAN": 0.06}}], "lowest_form_over_the_lowest_state_of_Ta_here_eV": {"r²SCAN": 1.12, "PBEsol": 1.22, "RPBE": 0.97}, "main_hops": [{"hop": 1, "between_forms": ["B", "B"], "atoms_that_move_A": [["Ta", 2.2]], "Ta_at_the_top": {"neighbours_A": {"Cu": [2.45, 2.45, 2.45, 2.45, 2.75, 2.75, 2.75, 2.75]}, "next_atom_beyond_those_A": 3.27, "Voronoi_volume_A3": 15.1, "Bader_charge_e": 1.21, "moment_muB": 0.0}, "top_over_its_two_ends_eV": {"r²SCAN": [0.76, 0.76]}, "top_over_the_lowest_form_eV": {"r²SCAN": 0.77}}], "lowest_route_in_any_direction": {"hops_in_a_repeat": 5, "repeat_A": 2.53, "highest_hop": 1, "migration_barrier_eV": {"r²SCAN": 0.77, "PBEsol": 0.75, "RPBE": 0.79}}}, {"defect": "Ta as an interstitial, or on a site beside an interstitial Cu atom", "not_calculated": "The learned potential put this defect's forms, and any routes that it found, over 1 eV above another's."}], "at_the_interface": [{"defect": "Ta on a site", "searched": {"PET-MAD": {"starts": 25, "forms": 11}, "r²SCAN": {"forms": 1}}, "forms": [{"form": "A", "Ta": {"height_A": -0.58, "neighbours_A": {"N": [2.17, 2.17, 2.17]}, "next_atom_beyond_those_A": 2.56, "Voronoi_volume_A3": 12.9, "from_the_nearest_Cu_site_A": 0.22, "moment_muB": 0.0}, "over_the_lowest_form_eV": {"r²SCAN": 0.0}}], "lowest_form_over_the_lowest_state_of_Ta_here_eV": {"r²SCAN": 0.0, "PBEsol": 0.0, "RPBE": 0.0}}, {"defect": "Ta in place of Cu, with one Cu vacancy", "searched": {"PET-MAD": {"starts": 192, "forms": 158, "paths": 248}, "r²SCAN": {"forms": 20, "paths": 13, "further_tops_looked_at": 22}}, "forms": [{"form": "A", "Ta": {"height_A": -0.52, "neighbours_A": {"N": [2.02, 2.16, 2.19]}, "next_atom_beyond_those_A": 2.59, "Voronoi_volume_A3": 13.6, "from_the_nearest_Cu_site_A": 0.31, "moment_muB": 0.0}, "emptiest_Cu_site_before_it_was_emptied": {"height_A": -0.92, "neighbours_A": {"N": [1.98]}, "next_atom_beyond_those_A": 2.42, "Voronoi_volume_A3": 12.8}, "nearest_atom_to_that_site_now_A": 1.98, "Ta_to_that_A": 2.35, "over_the_lowest_form_eV": {"r²SCAN": 0.0}}, {"form": "B", "Ta": {"height_A": -0.53, "neighbours_A": {"N": [2.01, 2.18, 2.24]}, "next_atom_beyond_those_A": 2.55, "Voronoi_volume_A3": 13.4, "from_the_nearest_Cu_site_A": 0.83, "moment_muB": 0.0}, "emptiest_Cu_site_before_it_was_emptied": {"height_A": -0.8, "neighbours_A": {"N": [2.41, 2.41, 2.41], "Cu": [2.44, 2.44, 2.44, 2.55, 2.55, 2.55], "Al": [2.88, 2.88, 2.88]}, "next_atom_beyond_those_A": 3.63, "Voronoi_volume_A3": 13.0}, "nearest_atom_to_that_site_now_A": 2.12, "Ta_to_that_A": 2.91, "over_the_lowest_form_eV": {"r²SCAN": 0.04}}, {"form": "C", "Ta": {"height_A": -0.56, "neighbours_A": {"N": [2.0, 2.1]}, "next_atom_beyond_those_A": 2.44, "Voronoi_volume_A3": 13.6, "from_the_nearest_Cu_site_A": 1.4, "moment_muB": 0.0}, "emptiest_Cu_site_before_it_was_emptied": {"height_A": -0.8, "neighbours_A": {"N": [2.41, 2.41, 2.41], "Cu": [2.44, 2.44, 2.44, 2.55, 2.55, 2.55], "Al": [2.88, 2.88, 2.88]}, "next_atom_beyond_those_A": 3.63, "Voronoi_volume_A3": 13.0}, "nearest_atom_to_that_site_now_A": 2.22, "Ta_to_that_A": 5.0, "host_atoms_well_off_their_sites": 1, "over_the_lowest_form_eV": {"r²SCAN": 0.39}}], "lowest_form_over_the_lowest_state_of_Ta_here_eV": {"r²SCAN": 0.12, "PBEsol": 0.22, "RPBE": 0.04}, "main_hops": [{"hop": 1, "between_forms": ["A", "B"], "atoms_that_move_A": [["Ta", 2.79]], "Ta_at_the_top": {"height_A": -0.76, "neighbours_A": {"N": [1.99, 2.24]}, "next_atom_beyond_those_A": 2.58, "Voronoi_volume_A3": 14.1, "Bader_charge_e": 1.73, "moment_muB": -0.0}, "top_over_its_two_ends_eV": {"r²SCAN": [0.77, 0.73]}, "top_over_the_lowest_form_eV": {"r²SCAN": 0.77}}, {"hop": 2, "between_forms": ["C", "C"], "atoms_that_move_A": [["Cu", 4.22]], "Cu_at_the_top": {"height_A": -0.95, "neighbours_A": {"N": [2.14, 2.65], "Cu": [2.28, 2.33, 2.56, 2.57], "Ta": [2.54], "Al": [2.67]}, "next_atom_beyond_those_A": 2.79, "Voronoi_volume_A3": 13.1, "moment_muB": 0.0}, "top_over_its_two_ends_eV": {"r²SCAN": [1.34, 1.34]}, "top_over_the_lowest_form_eV": {"r²SCAN": 1.73}}], "lowest_route_along_[-101]": {"highest_hop": 2, "migration_barrier_eV": {"r²SCAN": 1.73, "PBEsol": 1.74, "RPBE": 1.49}}, "lowest_route_along_[1-21]": {"highest_hop": 2, "migration_barrier_eV": {"r²SCAN": 1.73, "PBEsol": 1.74, "RPBE": 1.49}}}, {"defect": "Ta as an interstitial, or on a site beside an interstitial Cu atom", "searched": {"PET-MAD": {"starts": 203, "forms": 124, "paths": 581}, "r²SCAN": {"forms": 17, "paths": 8, "further_tops_looked_at": 21}}, "forms": [{"form": "A", "Ta": {"height_A": -0.7, "neighbours_A": {"N": [2.24, 2.24, 2.24], "Cu": [2.65, 2.65, 2.65, 2.73, 2.73, 2.73], "Al": [2.88, 2.88, 2.89]}, "next_atom_beyond_those_A": 3.64, "Voronoi_volume_A3": 14.2, "from_the_nearest_Cu_site_A": 0.1, "moment_muB": 0.0}, "Cu_atom_farthest_off_a_site": {"height_A": -0.97, "neighbours_A": {"Cu": [2.39, 2.39, 2.39, 2.49, 2.49, 2.49, 2.74, 2.74, 2.74], "N": [2.59, 2.6, 2.6], "Al": [3.01, 3.02, 3.02]}, "next_atom_beyond_those_A": 3.58, "Voronoi_volume_A3": 11.7, "from_the_nearest_Cu_site_A": 1.57}, "Ta_to_that_A": 5.27, "host_atoms_well_off_their_sites": 7, "over_the_lowest_form_eV": {"r²SCAN": 0.0}}, {"form": "B", "Ta": {"height_A": -0.61, "neighbours_A": {"N": [2.21, 2.23, 2.26], "Cu": [2.54, 2.54, 2.6, 2.7, 2.71, 2.72, 2.79, 2.84], "Al": [2.82, 2.87, 2.88]}, "next_atom_beyond_those_A": 3.59, "Voronoi_volume_A3": 12.1, "from_the_nearest_Cu_site_A": 0.19, "moment_muB": 0.0}, "Cu_atom_farthest_off_a_site": {"height_A": -0.98, "neighbours_A": {"N": [2.25, 2.64], "Cu": [2.33, 2.46, 2.48, 2.49, 2.5, 2.52, 2.66], "Ta": [2.72], "Al": [2.8]}, "next_atom_beyond_those_A": 3.04, "Voronoi_volume_A3": 12.2, "from_the_nearest_Cu_site_A": 1.37}, "Ta_to_that_A": 2.72, "host_atoms_well_off_their_sites": 3, "over_the_lowest_form_eV": {"r²SCAN": 0.1}}, {"form": "C", "Ta": {"height_A": -0.63, "neighbours_A": {"N": [2.18, 2.19]}, "next_atom_beyond_those_A": 2.42, "Voronoi_volume_A3": 12.2, "from_the_nearest_Cu_site_A": 1.65, "moment_muB": 0.0}, "host_atoms_well_off_their_sites": 2, "over_the_lowest_form_eV": {"r²SCAN": 0.32}}, {"form": "D", "Ta": {"height_A": -0.75, "neighbours_A": {"N": [2.26, 2.3, 2.41], "Cu": [2.51, 2.51, 2.56, 2.64, 2.65, 2.72, 2.75, 2.76], "Al": [2.54]}, "next_atom_beyond_those_A": 3.54, "Voronoi_volume_A3": 12.3, "from_the_nearest_Cu_site_A": 1.62, "moment_muB": 0.0}, "host_atoms_well_off_their_sites": 6, "over_the_lowest_form_eV": {"r²SCAN": 0.9}}], "lowest_form_over_the_lowest_state_of_Ta_here_eV": {"r²SCAN": 0.25, "PBEsol": 0.11, "RPBE": 0.44}, "main_hops": [{"hop": 1, "between_forms": ["B", "A"], "atoms_that_move_A": [["Cu", 1.77], ["Cu", 1.71], ["Cu", 1.65], ["Cu", 1.62], ["Cu", 1.39], ["Cu", 1.18], ["Cu", 1.08], ["Cu", 1.07], ["Cu", 0.92]], "Cu_at_the_top": {"height_A": -1.06, "neighbours_A": {"N": [2.28, 2.8], "Cu": [2.3, 2.34, 2.36, 2.47, 2.48, 2.65, 2.78], "Ta": [2.52]}, "next_atom_beyond_those_A": 2.95, "Voronoi_volume_A3": 11.7, "moment_muB": 0.0}, "top_over_its_two_ends_eV": {"r²SCAN": [1.0, 1.1]}, "top_over_the_lowest_form_eV": {"r²SCAN": 1.1}}, {"hop": 2, "between_forms": ["one that isn't listed", "one that isn't listed"], "atoms_that_move_A": [["Cu", 1.7], ["Cu", 1.65], ["Cu", 1.48], ["Cu", 1.35], ["Cu", 1.13], ["Cu", 1.02], ["Cu", 1.01], ["Cu", 0.86], ["Cu", 0.82]], "Cu_at_the_top": {"height_A": -0.83, "neighbours_A": {"N": [2.29, 2.51, 2.63], "Cu": [2.33, 2.37, 2.5, 2.51, 2.7], "Ta": [2.66]}, "next_atom_beyond_those_A": 2.89, "Voronoi_volume_A3": 12.6, "moment_muB": 0.0}, "top_over_the_lowest_form_eV": {"r²SCAN": 1.11}}, {"hop": 3, "between_forms": ["D", "C"], "atoms_that_move_A": [["Cu", 1.62], ["Ta", 1.6], ["Cu", 1.32], ["Cu", 1.31], ["Cu", 1.21], ["Cu", 1.14], ["Cu", 1.0], ["Cu", 0.95], ["Cu", 0.83]], "Ta_at_the_top": {"height_A": -0.74, "neighbours_A": {"N": [2.23, 2.24]}, "next_atom_beyond_those_A": 2.47, "Voronoi_volume_A3": 12.0, "moment_muB": 0.0}, "top_over_its_two_ends_eV": {"r²SCAN": [0.25, 0.84]}, "top_over_the_lowest_form_eV": {"r²SCAN": 1.15}}], "lowest_route_along_[-101]": {"hops_in_a_repeat": 19, "repeat_A": {"[-101]": 6.32, "[1-21]": 6.57}, "highest_hop": 3, "migration_barrier_eV": {"r²SCAN": 1.15, "PBEsol": 1.21, "RPBE": 0.87}}, "lowest_route_along_[1-21]": {"hops_in_a_repeat": 19, "repeat_A": {"[-101]": 6.32, "[1-21]": 6.57}, "highest_hop": 3, "migration_barrier_eV": {"r²SCAN": 1.15, "PBEsol": 1.21, "RPBE": 0.87}}}], "result": {"in the perfect crystal": {"carried_in_r²SCAN_by": "Ta in place of Cu, with one Cu vacancy", "activation_energy_eV": {"r²SCAN": 1.89, "PBEsol": 1.97, "RPBE": 1.76}}, "along [-101]": {"carried_in_r²SCAN_by": "Ta as an interstitial, or on a site beside an interstitial Cu atom", "activation_energy_eV": {"r²SCAN": 1.4, "PBEsol": 1.32, "RPBE": 1.32}}, "along [1-21]": {"carried_in_r²SCAN_by": "Ta as an interstitial, or on a site beside an interstitial Cu atom", "activation_energy_eV": {"r²SCAN": 1.4, "PBEsol": 1.32, "RPBE": 1.32}}, "easiest_top_over_the_lowest_state_in_the_perfect_crystal_eV": {"r²SCAN": -0.14, "PBEsol": -0.33, "RPBE": 0.09}, "easiest_direction_less_the_perfect_crystal_eV": {"r²SCAN": -0.48, "PBEsol": -0.65, "RPBE": -0.45}, "with_the_segregation_energy_counted": {"about": "That difference plus the segregation energy is the change in the activation energy of the flux of Ta, while it's dilute and in equilibrium with the perfect crystal. A strongly bound one soon fills its sites, and then gains less.", "easiest_direction_less_the_perfect_crystal_eV": {"r²SCAN": -2.03, "PBEsol": -2.3, "RPBE": -1.67}, "agreement": "The methods agree on the sign. In r²SCAN, PBEsol and RPBE that flux has a lower activation energy along the interface. They span 0.63 eV, or 27% of the largest."}, "log10_rates": {"about": "The common logarithm of (kT/h) exp(−E/kT), per second, with that activation energy as E. The prefactor is assumed, and entropies and correlation are left out, so it may be off by a few powers of ten.", "at_100_C": {"easiest direction": {"r²SCAN": -6.0, "PBEsol": -4.9, "RPBE": -4.9, "spread": 1.1}, "perfect crystal": {"r²SCAN": -12.6, "PBEsol": -13.7, "RPBE": -10.9, "spread": 2.8}}, "at_400_C": {"easiest direction": {"r²SCAN": 2.7, "PBEsol": 3.3, "RPBE": 3.3, "spread": 0.6}, "perfect crystal": {"r²SCAN": -1.0, "PBEsol": -1.6, "RPBE": -0.0, "spread": 1.6}}}}, "structures": {"of": "Ta as an interstitial, or on a site beside an interstitial Cu atom, at the interface, relaxed in r²SCAN", "cell_A": [[8.849, 2.1896, 0.0], [-6.3207, 6.5687, 0.0], [0.0, 0.0, 24.7168]], "interface_at_z_A": 12.36, "symbols": "N N N N N N N N N Al Al Al Al Al Al Al Al Al Cu Cu Cu Cu Cu Cu Cu Cu Cu Cu Cu Cu Cu N N N N N N N N N Al Al Al Al Al Al Al Al Al N N N N N N N N N Al Al Al Al Al Al Al Al Al N N N N N N N N N Al Al Al Al Al Al Al Al Al Cu Cu Cu Cu Cu Cu Cu Cu Cu Cu Cu Cu Cu Cu Cu Cu Cu Cu Cu Cu Cu Cu Cu Cu Cu Cu Cu Cu Cu Cu Cu Cu Cu Cu Cu Cu Cu Cu Cu Cu Cu Cu Cu Cu Cu Cu Cu Cu Cu Cu Cu Cu Cu Cu Cu Cu Cu Cu Cu Cu Cu Cu Cu Cu Cu Cu Cu Cu Cu Cu Cu Cu Cu Cu Cu Ta", "lowest_form_A": [[-2.94, 5.58, 20.79], [-0.85, 3.39, 20.79], [-0.0, 6.32, 20.79], [1.27, 1.2, 20.8], [2.1, 4.13, 20.8], [2.95, 7.04, 20.79], [4.22, 1.95, 20.8], [5.05, 4.87, 20.79], [7.16, 2.67, 20.79], [-3.35, 7.28, 21.42], [-1.26, 5.09, 21.43], [-0.41, 8.02, 21.44], [0.83, 2.9, 21.42], [1.68, 5.84, 21.44], [2.53, 8.74, 21.44], [3.79, 3.66, 21.42], [-4.21, 4.38, 21.43], [6.73, 4.37, 21.43], [5.06, 5.32, 23.73], [-5.07, 5.36, 23.77], [-0.0, 0.98, 23.82], [-1.25, 3.17, 23.73], [-2.55, 5.35, 23.73], [2.51, 0.97, 23.88], [1.28, 3.16, 23.88], [0.02, 5.35, 23.77], [-1.28, 7.52, 23.82], [3.79, 3.14, 23.88], [2.55, 5.34, 23.82], [1.26, 7.53, 23.75], [6.32, 3.14, 23.77], [-3.35, 7.28, 13.29], [-1.27, 5.09, 13.36], [-0.33, 8.02, 13.16], [0.82, 2.89, 13.29], [1.64, 5.91, 13.16], [8.8, 2.09, 13.16], [3.78, 3.66, 13.29], [-4.21, 4.37, 13.36], [6.73, 4.38, 13.36], [-2.95, 5.57, 13.9], [-0.86, 3.39, 13.9], [-0.05, 6.29, 13.91], [1.26, 1.18, 13.83], [2.08, 4.13, 13.83], [2.99, 7.01, 13.91], [4.23, 1.95, 13.83], [5.06, 4.86, 13.9], [7.17, 2.72, 13.9], [-2.95, 5.59, 15.8], [-0.84, 3.39, 15.8], [0.0, 6.33, 15.78], [1.26, 1.19, 15.74], [2.09, 4.14, 15.74], [2.94, 7.04, 15.78], [4.23, 1.94, 15.74], [5.05, 4.85, 15.8], [7.17, 2.66, 15.78], [-3.37, 7.29, 16.37], [-1.27, 5.1, 16.39], [-0.42, 8.02, 16.4], [0.84, 2.9, 16.37], [1.68, 5.82, 16.4], [2.53, 8.74, 16.4], [3.78, 3.64, 16.37], [4.64, 6.56, 16.39], [6.74, 4.37, 16.39], [-3.37, 7.3, 18.27], [-1.26, 5.1, 18.28], [-0.42, 8.02, 18.28], [0.85, 2.9, 18.27], [1.68, 5.83, 18.28], [2.53, 8.75, 18.28], [3.78, 3.64, 18.27], [4.63, 6.56, 18.28], [6.74, 4.36, 18.28], [-2.95, 5.59, 18.89], [-0.84, 3.39, 18.89], [-0.0, 6.32, 18.9], [1.27, 1.2, 18.9], [2.1, 4.12, 18.9], [2.95, 7.04, 18.9], [4.21, 1.94, 18.9], [5.05, 4.86, 18.89], [7.16, 2.67, 18.9], [6.33, 4.61, 1.12], [-3.8, 4.61, 1.12], [-5.07, 6.79, 1.17], [-0.01, 2.43, 1.16], [-1.27, 4.62, 1.11], [-2.53, 6.79, 1.16], [2.53, 2.42, 1.21], [1.26, 4.63, 1.17], [0.01, 6.8, 1.16], [5.07, 2.41, 1.17], [3.8, 4.62, 1.16], [2.52, 6.8, 1.16], [7.58, 2.41, 1.16], [-1.27, 1.69, 3.2], [-2.53, 3.88, 3.18], [-3.79, 6.06, 3.2], [1.26, 1.68, 3.22], [-0.01, 3.88, 3.2], [-1.26, 6.06, 3.2], [3.8, 1.69, 3.22], [2.52, 3.89, 3.22], [1.26, 6.07, 3.22], [6.32, 1.69, 3.22], [5.06, 3.89, 3.2], [3.79, 6.07, 3.2], [2.52, 8.26, 3.22], [-2.53, 5.33, 5.27], [2.53, 0.96, 5.26], [1.26, 3.14, 5.26], [-0.01, 5.33, 5.26], [-1.27, 7.52, 5.26], [3.78, 3.15, 5.26], [2.53, 5.34, 5.26], [1.26, 7.52, 5.26], [6.31, 3.15, 5.26], [5.06, 5.34, 5.27], [-5.06, 5.34, 5.26], [-0.01, 0.96, 5.26], [-1.27, 3.15, 5.27], [-1.28, 4.62, 7.34], [-2.55, 6.79, 7.33], [2.52, 2.41, 7.31], [1.26, 4.6, 7.3], [-0.02, 6.79, 7.3], [5.05, 2.42, 7.3], [3.79, 4.59, 7.33], [2.53, 6.78, 7.3], [7.59, 2.43, 7.3], [6.33, 4.61, 7.34], [-3.8, 4.58, 7.34], [-5.06, 6.79, 7.3], [-0.0, 2.42, 7.33], [-0.03, 3.94, 9.39], [-1.3, 6.14, 9.44], [3.8, 1.7, 9.37], [2.5, 3.87, 9.37], [1.22, 6.1, 9.32], [6.37, 1.69, 9.32], [5.12, 3.86, 9.39], [3.73, 6.0, 9.44], [2.51, 8.2, 9.32], [-1.19, 1.66, 9.45], [-2.53, 3.87, 9.45], [-3.84, 6.01, 9.39], [1.27, 1.66, 9.37], [0.15, 2.64, 11.41], [1.37, 4.9, 11.33], [-2.8, 6.81, 11.41], [5.26, 2.18, 11.33], [3.91, 4.36, 11.41], [-3.94, 4.5, 11.42], [0.95, 0.17, 11.33], [7.56, 6.97, 11.42], [2.52, 2.42, 11.39], [0.16, 11.1, 11.42], [1.26, 7.53, 11.66]], "top_of_the_easiest_route_A": [[-2.94, 5.58, 20.79], [-0.85, 3.39, 20.79], [-0.0, 6.32, 20.79], [1.27, 1.2, 20.8], [2.1, 4.13, 20.8], [2.95, 7.04, 20.79], [4.22, 1.95, 20.8], [5.05, 4.87, 20.79], [7.16, 2.67, 20.79], [-3.35, 7.28, 21.42], [-1.26, 5.09, 21.43], [-0.41, 8.02, 21.44], [0.83, 2.9, 21.42], [1.68, 5.84, 21.44], [2.53, 8.74, 21.44], [3.79, 3.66, 21.42], [-4.21, 4.38, 21.43], [6.73, 4.37, 21.43], [5.06, 5.32, 23.73], [-5.07, 5.36, 23.77], [-0.0, 0.98, 23.82], [-1.25, 3.17, 23.73], [-2.55, 5.35, 23.73], [2.51, 0.97, 23.88], [1.28, 3.16, 23.88], [0.02, 5.35, 23.77], [-1.28, 7.52, 23.82], [3.79, 3.14, 23.88], [2.55, 5.34, 23.82], [1.26, 7.53, 23.75], [6.32, 3.14, 23.77], [-3.37, 7.21, 13.28], [-1.17, 5.1, 13.26], [-0.41, 7.88, 13.31], [0.86, 2.87, 13.31], [1.59, 5.8, 13.24], [8.85, 2.14, 13.16], [3.79, 3.59, 13.34], [-4.21, 4.33, 13.3], [6.73, 4.34, 13.31], [-2.93, 5.53, 13.86], [-0.82, 3.33, 13.87], [0.0, 6.29, 14.15], [1.27, 1.16, 13.84], [2.1, 4.08, 13.87], [2.94, 7.03, 13.81], [4.19, 1.87, 13.87], [5.04, 4.82, 13.87], [7.17, 2.63, 13.82], [-2.93, 5.55, 15.77], [-0.84, 3.37, 15.78], [0.0, 6.28, 15.94], [1.26, 1.17, 15.76], [2.1, 4.11, 15.78], [2.94, 7.02, 15.74], [4.22, 1.9, 15.78], [5.05, 4.83, 15.78], [7.16, 2.63, 15.75], [-3.37, 7.25, 16.37], [-1.28, 5.04, 16.44], [-0.43, 8.02, 16.43], [0.85, 2.88, 16.37], [1.72, 5.8, 16.44], [2.52, 8.72, 16.37], [3.79, 3.61, 16.37], [4.63, 6.53, 16.36], [6.74, 4.34, 16.36], [-3.37, 7.27, 18.28], [-1.27, 5.07, 18.31], [-0.42, 8.01, 18.31], [0.84, 2.89, 18.28], [1.7, 5.81, 18.31], [2.53, 8.73, 18.27], [3.79, 3.62, 18.28], [4.63, 6.55, 18.26], [6.74, 4.35, 18.27], [-2.95, 5.57, 18.9], [-0.84, 3.37, 18.9], [0.0, 6.3, 18.9], [1.26, 1.19, 18.89], [2.11, 4.11, 18.9], [2.96, 7.04, 18.9], [4.21, 1.93, 18.9], [5.05, 4.85, 18.88], [7.17, 2.66, 18.9], [6.33, 4.64, 1.11], [-3.8, 4.64, 1.11], [-5.07, 6.82, 1.17], [-0.01, 2.46, 1.16], [-1.27, 4.65, 1.11], [-2.53, 6.82, 1.16], [2.53, 2.45, 1.2], [1.26, 4.66, 1.17], [0.01, 6.83, 1.15], [5.07, 2.44, 1.17], [3.8, 4.64, 1.16], [2.52, 6.84, 1.14], [7.58, 2.45, 1.15], [-1.28, 1.75, 3.19], [-2.53, 3.94, 3.17], [-3.79, 6.13, 3.19], [1.25, 1.75, 3.21], [-0.01, 3.93, 3.2], [-1.26, 6.12, 3.19], [3.8, 1.74, 3.21], [2.52, 3.94, 3.21], [1.26, 6.13, 3.2], [6.32, 1.75, 3.2], [5.06, 3.94, 3.19], [3.79, 6.13, 3.18], [2.52, 8.32, 3.2], [-2.53, 5.42, 5.25], [2.53, 1.05, 5.24], [1.26, 3.23, 5.27], [-0.0, 5.42, 5.26], [-1.27, 7.6, 5.26], [3.79, 3.23, 5.25], [2.52, 5.42, 5.24], [1.25, 7.61, 5.24], [6.31, 3.24, 5.24], [5.05, 5.42, 5.24], [-5.06, 5.43, 5.22], [-0.01, 1.05, 5.24], [-1.28, 3.23, 5.26], [-1.28, 4.73, 7.32], [-2.55, 6.92, 7.32], [2.54, 2.54, 7.32], [1.25, 4.72, 7.31], [-0.02, 6.9, 7.31], [5.04, 2.51, 7.3], [3.78, 4.7, 7.29], [2.52, 6.91, 7.24], [7.59, 2.55, 7.27], [6.31, 4.69, 7.31], [-3.81, 4.72, 7.27], [-5.04, 6.92, 7.26], [-0.0, 2.55, 7.32], [-0.04, 4.12, 9.42], [-1.34, 6.24, 9.43], [3.78, 1.84, 9.44], [2.45, 4.0, 9.41], [1.27, 6.27, 9.33], [6.4, 1.87, 9.3], [5.03, 3.98, 9.39], [3.74, 6.16, 9.28], [2.59, 8.41, 9.24], [-1.19, 1.86, 9.41], [-2.62, 3.96, 9.32], [-3.83, 6.15, 9.36], [1.28, 1.82, 9.35], [0.92, 3.13, 11.39], [2.54, 5.64, 11.33], [-0.9, 8.36, 11.38], [3.56, 0.28, 11.41], [3.7, 3.48, 11.41], [1.54, 8.19, 11.34], [-4.03, 4.49, 11.36], [1.15, 0.4, 11.35], [6.34, 4.11, 11.41], [4.75, -2.43, 11.38], [6.37, -0.58, 11.62]]}, "notes_on_the_results": {"doubts": ["For Ta in place of Cu, with one Cu vacancy, at the interface: at its highest point in either direction the two sides have sheared by 0.5 Å, which one defect couldn't do to a wide interface, so that barrier may depend on the cell's width.", "For Ta as an interstitial, or on a site beside an interstitial Cu atom, at the interface: its highest hop along [-101] moves 9 atoms at once, by 11.0 Å in all, in a cell only 9.1 Å wide, so its barrier may depend on that width.", "For Ta as an interstitial, or on a site beside an interstitial Cu atom, at the interface: its highest hop along [1-21] moves 9 atoms at once, by 11.0 Å in all, in a cell only 9.1 Å wide, so its barrier may depend on that width."]}, "run_times": ["search for forms and paths on the learned potential PET-MAD, 36 runs (107 to 161 atoms): 1 to 4,444 s each on 8 vCPUs (AMD EPYC, AMD EPYC 9755, Intel Xeon).", "search for forms and paths on the learned potential PET-MAD, 3 runs (159 to 161 atoms): 64 to 14,092 s each on 16 vCPUs (AMD EPYC 9755, Intel Xeon 6975P-C).", "force constants on the learned potential PET-MAD, from which DFT's optimiser starts, 31 runs (159 to 161 atoms): 60 to 311 s each on 8 vCPUs (AMD EPYC 9755).", "r²SCAN relaxations of forms, paths and saddles in the DFT code, 45 runs (159 to 161 atoms): 13 to 711 s each on one H100.", "r²SCAN single point, with a search for lower electronic states, in the DFT code, 15 runs (108 to 161 atoms): 28 to 45 s each on one H100.", "PBEsol stresses of the perfect crystal, for its lattice, in the DFT code (1 atoms): 4 s on 16 vCPUs (AMD EPYC).", "PBEsol single point, with a search for lower electronic states, in the DFT code, 9 runs (108 to 161 atoms): 23 to 51 s each on one H100.", "RPBE stresses of the perfect crystal, for its lattice, in the DFT code (1 atoms): 5 s on 16 vCPUs (AMD EPYC).", "RPBE single point, with a search for lower electronic states, in the DFT code, 9 runs (108 to 161 atoms): 26 to 42 s each on one H100.", "r²SCAN single point, with a search for lower electronic states, in the DFT code (160 atoms): 44 s on one H200.", "PBEsol single point, with a search for lower electronic states, in the DFT code (160 atoms): 29 s on one H200.", "RPBE single point, with a search for lower electronic states, in the DFT code (160 atoms): 29 s on one H200.", "r²SCAN relaxations of forms, paths and saddles in the DFT code, 8 runs (107 to 108 atoms): 246 to 1,042 s each on 16 vCPUs (AMD EPYC, AMD EPYC 9755, Intel Xeon 6975P-C, Intel Xeon Platinum 8488C).", "r²SCAN single point, with a search for lower electronic states, in the DFT code, 5 runs (107 atoms): 434 to 707 s each on 16 vCPUs (AMD EPYC, Intel Xeon, Intel Xeon 6975P-C).", "PBEsol single point, with a search for lower electronic states, in the DFT code, 3 runs (107 atoms): 462 to 711 s each on 16 vCPUs (AMD EPYC 9755, Intel Xeon 6975P-C, Intel Xeon Platinum 8488C).", "RPBE single point, with a search for lower electronic states, in the DFT code, 3 runs (107 atoms): 491 to 637 s each on 16 vCPUs (AMD EPYC 9755, Intel Xeon 6975P-C)."]}